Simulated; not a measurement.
{"material": "amorphous SiO₂/largely crystalline HfO₂ with an oxide layer of 75% Eu and 25% La", "family": "dipole layers between amorphous silica and largely crystalline hafnia", "design": {"dopant": "Eu", "codopant": "La", "share": 25}, "added_cations_1e14_per_cm2": {"Eu": 5.44, "La": 1.81}, "method": "Learned potentials made this structure. NEP89 quenched the two films, and PET-MAD relaxed them, and then, with every mass set to 25 u, melted the middle of the stack at 5000 K, held it at 3200 K for 4.5 ps, cooled it to 1400 K in 9 ps and then to 100 K, and relaxed it. r²SCAN in VASP at 420 eV (PAW, Γ point, dipole correction) then relaxed it for up to 12 steps, towards 0.12 eV/Å. Atoms tagged 0 stayed where the potentials put them, and those tagged 2 moved as one body. A threshold shift is the vacuum step of a blank, which is the same stack with a layer of HfO₂, less this stack's. The learned potential is poor for open 4f shells, so it melted Y in place of Eu, and only the DFT relaxation tells the two apart. There Eu is trivalent, with its 4f electrons held in the core, so their levels are left out of the gap. Our DFT code has no PAW file of Eu, Gd or Yb with 4f in the core, so VASP calculated these cells. The undoped ones are our DFT code's.", "check_against_measurements": "This method missed its check: for six elements, differences between mean shifts were 0.32 V off, where 0.25 was allowed and predicting no change gives 0.44. That supports a large change's direction, and not its size. The other quantities are unchecked. No measured shift was compared for Eu.", "limits": "There is no silicon channel, gate metal or fixed charge, and the layer was put at the interface by hand. The potentials have no explicit long-range electrostatics. PET-MAD's energies favour large dipoles more than r²SCAN's do, so it probably exaggerates differences between layers. The slab's free faces can set its gap. The melt's height is fixed by an assumed volume for each oxide, which the added thickness mostly repeats.", "note": "This is one small glass. Its step scatters from glass to glass by 0.6 to 1.2 V, depending on the layer, so only the mean of many is a prediction. A state's shares are of its weight inside VASP's PAW spheres, and another division would give other shares.", "zero_of_the_shifts": "The blank only adds HfO₂ to HfO₂, which should shift nothing, yet its vacuum step lies 0.26 ± 0.05 V from that of the stack with no layer, for an unknown cause. So the zero of these shifts is unsure by about that much, and those from the blank were mostly more negative than the measured ones.", "threshold_shift_of_all_cells_V": {"mean": -0.453, "standard_error": 0.068, "cells": 128, "mean_from_the_stack_with_no_layer": -0.188}, "r2SCAN": {"vacuum_step_hafnia_less_silica_eV": -1.403, "slab_gap_eV": 4.2, "highest_filled_state_shares": {"O": 0.93, "Si": 0.0, "Hf": 0.03, "Eu": 0.03, "La": 0.0}, "lowest_empty_state_shares": {"O": 0.15, "Si": 0.01, "Hf": 0.73, "Eu": 0.11, "La": 0.0}, "threshold_shift_V": 0.438, "largest_force_left_eV_per_angstrom": 0.258, "dopants": {"Eu": {"effective_coordination_number": 5.26, "oxygen_bond_angstrom": 2.322, "share_of_its_oxygens_on_Si": 0.81, "share_of_its_oxygens_on_Hf": 0.35}, "La": {"effective_coordination_number": 6.11, "oxygen_bond_angstrom": 2.455, "share_of_its_oxygens_on_Si": 0.83, "share_of_its_oxygens_on_Hf": 0.33}}, "Si_O_Si_bridges": 34, "oxygens_on_one_Si": 28, "O_O_bonds": 0}, "HSE06_on_that_structure": {"slab_gap_eV": 5.285}, "structure_from_the_learned_potentials": {"cell_angstrom": [10.5, 10.5, 29.0], "elements": "O Si Si Si O O O Si O O O O O O O Si O O Si Si O O Si O O Si O O Si O Si O Si O Si O O O Si O O O O O Si Si O O O Si O O O O Si O O Si O O O O O Si O Si O Si Si Si O O O O Hf O O O Hf Hf O Hf O Hf Hf O O Hf O O O O Hf O O O O Hf Hf O O O Hf O O Hf O O O O Hf O Hf Hf O O Hf Hf Hf O O O O O O O O O Hf O O Hf Hf Hf Hf O O O O Hf O O O O Eu O Eu O O Eu Eu O La O O Eu O O O O Eu La O O", "tags": "00010101100101010011101101110001011110000001000010010101011110101100010112121211111222221212111212222222112122211212121121221211112122121122211111111111111111111111", "positions_angstrom": [[7.743, 0.365, 5.447], [9.655, 6.299, 8.066], [7.18, 1.645, 6.322], [8.845, 6.044, 11.048], [1.966, 5.513, 5.649], [2.421, 3.382, 9.548], [10.245, 7.582, 7.281], [2.111, 9.691, 10.211], [2.234, 0.869, 10.651], [6.762, 8.245, 5.253], [7.498, 1.3, 7.9], [8.745, 4.492, 10.662], [8.402, 5.485, 7.415], [7.548, 7.007, 11.479], [0.429, 5.288, 7.987], [9.321, 3.035, 11.193], [3.124, 0.401, 6.673], [3.268, 7.054, 7.411], [9.154, 3.716, 13.933], [4.461, 2.945, 14.246], [4.253, 4.375, 13.516], [9.973, 4.476, 5.696], [3.839, 5.917, 13.741], [2.289, 6.172, 13.414], [5.882, 6.712, 7.24], [2.628, 5.653, 16.275], [7.808, 4.425, 13.455], [4.982, 6.798, 12.994], [1.796, 0.036, 7.543], [5.55, 1.588, 6.123], [4.544, 6.226, 7.998], [0.628, 9.278, 10.65], [3.195, 3.532, 8.09], [9.307, 6.8, 9.609], [10.298, 9.913, 14.025], [7.844, 9.66, 17.54], [9.081, 7.158, 14.964], [1.057, 1.199, 8.438], [6.973, 10.341, 8.449], [4.412, 6.795, 5.113], [4.245, 4.676, 7.616], [9.366, 8.758, 5.261], [4.045, 2.17, 8.199], [0.049, 2.55, 10.277], [7.913, 9.271, 5.842], [8.308, 4.665, 6.018], [7.144, 5.593, 5.214], [2.264, 9.379, 8.589], [0.942, 0.567, 13.911], [2.872, 6.86, 5.834], [5.365, 10.351, 8.091], [4.751, 6.582, 9.552], [7.734, 9.245, 7.49], [3.359, 9.129, 11.095], [6.051, 6.814, 5.628], [10.045, 3.275, 12.63], [7.751, 3.126, 5.992], [5.842, 9.584, 14.728], [9.875, 6.438, 12.244], [5.717, 9.625, 13.086], [7.418, 3.186, 17.105], [1.903, 3.441, 7.078], [1.386, 6.708, 16.13], [0.908, 4.65, 6.555], [3.932, 6.238, 15.401], [6.222, 4.1, 16.593], [0.64, 10.018, 6.572], [0.274, 8.526, 6.081], [4.538, 0.976, 7.241], [1.468, 2.058, 9.759], [1.712, 7.989, 5.443], [8.155, 1.963, 11.306], [8.832, 2.272, 14.679], [2.044, 5.688, 22.066], [9.477, 2.446, 19.818], [10.017, 2.193, 21.859], [6.465, 8.185, 15.299], [2.045, 9.189, 22.068], [5.052, 2.006, 19.667], [4.307, 5.118, 19.586], [3.052, 2.141, 14.401], [8.892, 6.032, 19.383], [2.817, 8.964, 18.181], [3.511, 9.187, 23.466], [6.175, 0.444, 22.364], [7.29, 2.196, 22.067], [4.763, 5.694, 21.882], [6.175, 7.442, 22.364], [9.587, 10.013, 15.523], [4.806, 0.441, 23.838], [0.078, 5.922, 18.558], [7.621, 3.944, 23.883], [10.18, 9.407, 19.751], [8.498, 4.114, 19.714], [2.304, 4.141, 16.038], [7.288, 9.194, 22.069], [3.4, 3.339, 19.371], [3.511, 2.187, 23.466], [8.768, 2.192, 23.447], [10.06, 7.443, 23.813], [7.619, 0.445, 23.882], [10.016, 5.692, 21.859], [3.51, 5.688, 23.464], [4.762, 9.193, 21.883], [0.774, 3.381, 20.12], [1.838, 1.939, 19.092], [2.363, 7.437, 23.882], [4.34, 9.884, 15.389], [2.363, 3.938, 23.882], [4.806, 7.439, 23.839], [0.931, 0.438, 22.347], [7.879, 6.893, 17.779], [1.605, 7.26, 18.417], [0.931, 3.937, 22.344], [0.855, 0.522, 20.208], [2.362, 0.437, 23.887], [3.926, 0.053, 17.318], [8.768, 5.691, 23.446], [0.412, 6.548, 14.077], [3.363, 6.998, 19.907], [10.061, 3.939, 23.815], [10.239, 4.603, 14.755], [10.058, 0.442, 23.814], [4.806, 3.941, 23.84], [5.938, 7.741, 20.204], [4.764, 2.194, 21.883], [6.046, 0.32, 20.293], [5.319, 9.069, 18.228], [4.114, 8.816, 19.893], [3.497, 0.604, 19.561], [2.045, 2.186, 22.068], [7.141, 9.339, 19.407], [0.93, 7.439, 22.344], [8.766, 9.192, 23.446], [9.004, 8.296, 16.605], [7.29, 5.693, 22.067], [0.906, 7.831, 20.231], [10.37, 2.023, 18.04], [7.621, 7.442, 23.881], [6.175, 3.943, 22.365], [10.016, 9.192, 21.859], [5.773, 3.872, 20.262], [8.673, 0.378, 19.741], [6.577, 5.439, 15.725], [5.707, 7.012, 17.009], [6.805, 0.322, 15.122], [9.095, 8.988, 10.97], [7.238, 9.8, 9.959], [5.375, 1.344, 17.824], [5.274, 7.921, 11.092], [7.287, 1.144, 13.06], [5.229, 1.916, 13.245], [1.002, 2.416, 15.535], [2.379, 1.31, 17.224], [8.638, 8.065, 19.962], [7.235, 6.427, 13.878], [3.12, 5.916, 17.822], [5.469, 4.923, 17.886], [0.627, 8.53, 13.833], [5.202, 3.204, 15.673], [8.111, 1.226, 16.58], [3.212, 0.232, 13.119], [0.036, 8.628, 17.874], [9.056, 10.002, 12.915]]}, "structure_after_r2SCAN": {"cell_angstrom": [10.5, 10.5, 29.0], "elements": "O Si Si Si O O O Si O O O O O O O Si O O Si Si O O Si O O Si O O Si O Si O Si O Si O O O Si O O O O O Si Si O O O Si O O O O Si O O Si O O O O O Si O Si O Si Si Si O O O O Hf O O O Hf Hf O Hf O Hf Hf O O Hf O O O O Hf O O O O Hf Hf O O O Hf O O Hf O O O O Hf O Hf Hf O O Hf Hf Hf O O O O O O O O O Hf O O Hf Hf Hf Hf O O O O Hf O O O O Eu O Eu O O Eu Eu O La O O Eu O O O O Eu La O O", "tags": "00010101100101010011101101110001011110000001000010010101011110101100010112121211111222221212111212222222112122211212121121221211112122121122211111111111111111111111", "positions_angstrom": [[7.743, 0.365, 5.447], [9.655, 6.299, 8.066], [7.18, 1.645, 6.322], [8.632, 6.022, 10.889], [1.966, 5.513, 5.649], [2.415, 3.398, 9.546], [10.245, 7.582, 7.281], [1.976, 9.737, 10.176], [2.092, 0.918, 10.654], [6.762, 8.245, 5.253], [7.498, 1.3, 7.9], [8.537, 4.478, 10.498], [8.402, 5.485, 7.415], [7.342, 6.948, 11.355], [0.429, 5.288, 7.987], [9.12, 3.012, 10.978], [3.124, 0.401, 6.673], [3.268, 7.054, 7.411], [8.842, 3.736, 13.778], [4.107, 3.108, 14.02], [3.983, 4.572, 13.334], [9.973, 4.476, 5.696], [3.51, 6.11, 13.503], [1.951, 6.334, 13.202], [5.882, 6.712, 7.24], [2.284, 5.888, 16.014], [7.409, 4.226, 13.255], [4.687, 6.97, 12.802], [1.796, 0.036, 7.543], [5.55, 1.588, 6.123], [4.544, 6.226, 7.998], [0.478, 9.351, 10.529], [3.195, 3.532, 8.09], [9.212, 6.807, 9.546], [9.951, 10.046, 13.943], [7.179, 9.626, 17.304], [8.684, 7.186, 14.705], [1.057, 1.199, 8.438], [6.973, 10.341, 8.449], [4.412, 6.795, 5.113], [4.245, 4.676, 7.616], [9.366, 8.758, 5.261], [4.045, 2.17, 8.199], [-0.028, 2.678, 10.162], [7.913, 9.271, 5.842], [8.308, 4.665, 6.018], [7.144, 5.593, 5.214], [2.264, 9.379, 8.589], [0.709, 0.566, 13.946], [2.872, 6.86, 5.834], [5.365, 10.351, 8.091], [4.7, 6.596, 9.541], [7.734, 9.245, 7.49], [3.178, 9.194, 11.107], [6.051, 6.814, 5.628], [9.702, 3.177, 12.5], [7.751, 3.126, 5.992], [5.571, 9.713, 14.579], [9.667, 6.398, 12.076], [5.444, 9.762, 12.946], [6.879, 3.161, 17.142], [1.903, 3.441, 7.078], [1.009, 6.913, 15.861], [0.908, 4.65, 6.555], [3.594, 6.475, 15.162], [5.773, 4.122, 16.492], [0.64, 10.018, 6.572], [0.274, 8.526, 6.081], [4.538, 0.976, 7.241], [1.398, 2.123, 9.727], [1.712, 7.989, 5.443], [7.968, 1.928, 10.948], [8.619, 2.385, 14.683], [1.306, 5.8, 21.762], [8.811, 2.649, 19.511], [9.28, 2.304, 21.555], [6.223, 8.294, 15.133], [1.307, 9.3, 21.764], [4.364, 2.146, 19.397], [3.654, 5.259, 19.328], [2.69, 2.327, 14.16], [8.56, 6.219, 19.18], [2.108, 9.128, 17.978], [2.773, 9.299, 23.162], [5.437, 0.556, 22.06], [6.552, 2.307, 21.763], [4.025, 5.805, 21.578], [5.437, 7.554, 22.06], [9.21, 10.005, 15.408], [4.068, 0.553, 23.535], [-0.348, 5.886, 18.179], [6.883, 4.056, 23.579], [9.467, 9.498, 19.45], [7.959, 4.379, 19.502], [1.984, 4.379, 15.758], [6.55, 9.306, 21.765], [2.723, 3.502, 19.111], [2.773, 2.298, 23.162], [8.03, 2.304, 23.143], [9.322, 7.554, 23.51], [6.882, 0.557, 23.578], [9.278, 5.803, 21.555], [2.772, 5.799, 23.16], [4.024, 9.304, 21.579], [0.096, 3.497, 19.885], [1.192, 2.035, 18.886], [1.625, 7.548, 23.578], [4.037, 9.964, 15.227], [1.625, 4.049, 23.578], [4.068, 7.55, 23.535], [0.193, 0.549, 22.043], [7.464, 6.898, 17.554], [1.003, 7.357, 18.154], [0.193, 4.049, 22.04], [0.164, 0.592, 19.932], [1.624, 0.549, 23.583], [3.331, 0.15, 17.066], [8.03, 5.803, 23.142], [0.065, 6.656, 13.887], [2.574, 7.136, 19.709], [9.323, 4.051, 23.511], [9.878, 4.754, 14.485], [9.32, 0.554, 23.51], [4.068, 4.053, 23.536], [5.2, 7.829, 19.886], [4.026, 2.306, 21.579], [5.396, 0.49, 20.019], [4.624, 9.231, 18.001], [3.384, 8.93, 19.624], [2.841, 0.734, 19.353], [1.308, 2.298, 21.764], [6.439, 9.48, 19.146], [0.192, 7.55, 22.04], [8.029, 9.304, 23.143], [8.376, 8.311, 16.315], [6.552, 5.804, 21.763], [0.028, 7.779, 19.942], [9.819, 2.154, 17.808], [6.883, 7.554, 23.577], [5.437, 4.055, 22.061], [9.278, 9.304, 21.555], [5.093, 3.994, 19.998], [8.019, 0.538, 19.291], [6.228, 5.433, 15.621], [5.246, 7.098, 16.859], [6.495, 0.475, 14.957], [9.013, 8.939, 11.142], [7.135, 9.75, 9.958], [4.673, 1.481, 17.577], [5.204, 8.158, 10.919], [7.005, 1.438, 12.878], [4.858, 2.078, 13.009], [0.679, 2.597, 15.316], [1.806, 1.441, 17.034], [7.908, 8.22, 19.696], [6.82, 6.322, 13.688], [2.721, 6.199, 17.566], [4.884, 4.957, 17.661], [0.059, 8.616, 13.454], [4.849, 3.261, 15.451], [7.825, 1.256, 16.552], [3.006, 0.336, 13.002], [-0.629, 8.639, 17.644], [8.761, 10.331, 12.841]]}, "run_times": ["melt and quench of 2 cells with the learned potential PET-MAD, 64 runs (164 atoms): 1,841 to 7,386 s each on 4 vCPUs (AMD EPYC, Intel Xeon).", "r²SCAN relaxation in VASP, 128 runs (164 atoms): 1,684 to 7,032 s each on 16 vCPUs (AMD EPYC, Intel Xeon).", "HSE06 single point in VASP, 4 runs (164 atoms): 1,469 to 5,395 s each on 16 vCPUs (AMD EPYC, Intel Xeon)."]}